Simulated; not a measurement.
{"formula": "CuHgPuO5", "space_group": "C2/c", "property": "magnetic ground state among collinear orders", "method": {"name": "r²SCAN", "program": "dft", "known_error": "On compounds of Ce, Yb and the actinides in our tests, it told rightly whether a magnet has a net moment or is an antiferromagnet in 29 of 41, and gave moments to 30 of 43 that have no magnetic order."}, "notes": ["The moments are spins alone, and a site's is that within a sphere whose radius is about 0.4 of its atom's shortest bond.", "A label such as O1 counts that element's sites, in the structure's order.", "The values with spin–orbit coupling rest on a further run, with no atom moved and the spins started along c. All the others leave it out. A small change in an actinide's spin doesn't show that the coupling matters little.", "r²SCAN binds monovalent Cu in oxides too weakly against divalent Cu and the metal, by about 0.1 eV for each Cu atom in our test against measurement. So it makes Cu₂O unstable against CuO and Cu, though the real one is stable.", "A partly filled 5f shell has several states in r²SCAN, and a calculation can end in one that is up to 0.1 eV per atom above the lowest, with another gap and another ranking of the magnetic orders.", "The moments on plutonium are the spins alone, without the orbital moment, which opposes the spin and is usually as large or larger. The real moments on plutonium, and their order, may be quite different, or they may vanish.", "r²SCAN puts the filled 5f levels of plutonium too high and the empty ones too low, so the real gap may be much wider than r²SCAN's, as it was by 1.5 to 2 eV in our tests of three dioxides.", "The ground state's two gaps alone don't show whether spin–orbit coupling has inverted the bands."], "caution": "Some of these results are doubtful; see the notes after them.", "values": {"magnetic_order": "ferrimagnetic", "kind_of_order_is_decided_in_this_method": true, "net_moment_μB_per_formula_unit": 1.0, "magnetisation_T": 0.097, "site_moments_μB": {"Cu": -0.64, "Pu": 1.82, "O1": -0.11, "O2": -0.14, "O3": -0.12}, "with_spin_orbit": {"sizes_of_spin_moments_μB": {"Cu": 0.62, "Pu": 1.67}, "net_spin_moment_μB_per_formula_unit": 0.91}, "without_it_on_the_same_k_points": {"sizes_of_spin_moments_μB": {"Cu": 0.64, "Pu": 1.82}, "net_spin_moment_μB_per_formula_unit": 1.0}, "list_of_orders": [{"order": "the ground state's order (spins opposed in all of the Cu–Pu pairs at 3.65 Å, all at 3.69 Å, none of the Pu–Pu pairs at 3.90 Å and none of the Cu–Cu pairs at 5.89 Å)", "energy_meV_per_magnetic_atom": 0}, {"order": "spins opposed in half of the Cu–Pu pairs at 3.65 Å, all at 3.69 Å, all of the Pu–Pu pairs at 3.90 Å and all of the Cu–Cu pairs at 5.89 Å", "energy_meV_per_magnetic_atom": 10.6}, {"order": "spins opposed in all of the Cu–Pu pairs at 3.65 Å, none at 3.69 Å, none of the Pu–Pu pairs at 3.90 Å and none of the Cu–Cu pairs at 5.89 Å", "energy_meV_per_magnetic_atom": 12.2}]}, "structure": {"cell": {"a": 6.579, "b": 10.579, "c": 7.539, "beta": 113.32}, "sites": [["Cu", "4e", 0, 0.0414, 0.25], ["Hg", "4e", 0, 0.4369, 0.25], ["Pu", "4c", 0.25, 0.25, 0], ["O", "4e", 0, 0.6767, 0.25], ["O", "8f", 0.0503, 0.1706, 0.0843], ["O", "8f", 0.2514, 0.4311, 0.1612]], "relaxed_in": "r²SCAN", "starting_structure": "a calculated one from the Alexandria database"}, "ground_state": {"method": "r²SCAN", "program": "dft", "energy_above_hull_meV_per_atom": 109}, "notes_on_the_results": {"notes": ["By their coarse meshes of k-points, the list's energies can be several meV off.", "Spins are opposed in all of the Cu–Pu pairs at 3.65 Å and in all at 3.69 Å. The pairs that O bridges at over 140° are Cu–O–Pu at 3.69 Å (148°), all opposed.", "This is the lowest state found from 12 collinear starts. The list's distances and energies, per Cu or Pu atom, are from rougher runs with fewer k-points, on the structure relaxed from parallel spins. Some spins of a parallel start turned over by themselves, so there is no relaxed parallel state to compare with. The list leaves out further states, from +12.3 up."]}}